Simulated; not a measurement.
{"formula": "CuZn2GeSe4", "space_group": "I-42m", "property": "electric field gradients and quadrupole couplings", "method": {"name": "r²SCAN", "program": "dft", "known_error": "In our tests on 74 crystals, 83 quadrupole couplings of various elements lay typically 10% from the measured ones, and within 25% four times in five, though small ones can be far off."}, "notes": ["The gradients are for atoms at rest. Vzz is the tensor's principal value of largest size. A coupling is the size of eQVzz/h, for the isotope's tabulated quadrupole moment Q (Stone, IAEA, INDC(NDS)-0833, 2021)."], "caution": "Some of these results are doubtful; see the notes after them.", "values": {"sites": {"Cu": {"Vzz_1e21_V_per_m2": 0.82, "asymmetry": 0.0, "Vzz_axis": "along c", "isotope": "63Cu", "quadrupole_coupling_size_MHz": 4.36, "highest_NQR_line_MHz": 2.18}, "Zn": {"Vzz_1e21_V_per_m2": 0.44, "asymmetry": 0.0, "isotope": "67Zn", "quadrupole_coupling_size_MHz": 1.3, "highest_NQR_line_MHz": 0.389}, "Ge": {"Vzz_1e21_V_per_m2": -0.91, "asymmetry": 0.0, "isotope": "73Ge", "quadrupole_coupling_size_MHz": 4.33, "highest_NQR_line_MHz": 0.721}, "Se": {"Vzz_1e21_V_per_m2": 14.8, "asymmetry": 0.5}}}, "structure": {"cell": {"a": 5.717, "c": 11.38}, "sites": [["Cu", "2a", 0, 0, 0], ["Zn", "4d", 0, 0.5, 0.25], ["Ge", "2b", 0, 0, 0.5], ["Se", "8i", 0.2365, 0.2365, 0.1264]], "relaxed_in": "r²SCAN", "starting_structure": "a calculated one from the Alexandria database"}, "ground_state": {"method": "r²SCAN", "program": "dft", "energy_above_hull_meV_per_atom": 98, "magnetic_order": "none"}, "notes_on_the_results": {"notes": ["By Löwdin's projections, Cu's d orbitals hold 9.80 electrons, and dxy + dx²−y² − (dxz + dyz)/2 − dz² is +0.04, with z along the axis of Vzz. These counts move charge from anions to cations, so they compare only between sites with like neighbours, and to about 0.03 electron. A positive imbalance makes Vzz more positive, but uneven p orbitals, which aren't counted, often outweigh it.", "At Zn, Ge and Se, a coarser mesh of k-points may change the gradient by up to a quarter, or by 0.04 × 10²¹ V/m² where it is small."]}, "run_times": {"this_property": ["r²SCAN single point with electric field gradients (8 atoms, 2,000 k-points): 23 s on 16 vCPUs (AMD EPYC).", "r²SCAN single point with electric field gradients (8 atoms, 1,024 k-points): 51 s on 4 vCPUs (AMD EPYC).", "r²SCAN single point (8 atoms, 432 k-points): 36 s on 4 vCPUs (AMD EPYC).", "Together these used 12 vCPU-minutes."]}}